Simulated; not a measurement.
{"formula": "Ag2HgSiS4", "space_group": "Pmn2_1", "property": "point defect", "of": {"defect": "Sr on Ag's site"}, "method": {"name": "r²SCAN supercell at one k-point, searched from several starting structures in PBEsol, corrected for its size, and set against HSE06's band edges", "program": "VASP 6.6.1, with our DFT code for the band edges and the permittivity, and pydefect 0.10.1 for the correction"}, "notes": ["Charges from +1 to −1 were calculated, in a supercell of 48 atoms whose images lie 9.7 Å apart. There, at one mean-value k-point, away from Γ, VASP relaxed twelve defect structures with PBEsol, and then, with r²SCAN, the best at each charge that the defect held. A relaxation stops, often at its first step in the second functional, once it is predicted to gain under 4 meV more in the first or 8 meV in the second, and that gain is counted. One that runs out of steps may have up to 50 meV left. The size correction (after Kumagai and Oba) uses a static permittivity of 9.7 to 16.7 by axis.", "This Sr has its usual valence at a charge of +1, so at −1 the last electrons may be trapped on the host's atoms beside it. Only the nearest neighbours are listed, so longer bonds may be left out.", "The remaining notes are on the crystal's structure and ground state.", "r²SCAN puts Cu's and Ag's filled d levels too high, so such a compound's gap is typically 0.6 to 1.1 eV too narrow, and can close."], "caution": "Some of these results are doubtful; see the notes after them.", "structure": {"cell": {"a": 7.665, "b": 7.04, "c": 6.636}, "sites": [["Ag", "4b", 0.2412, 0.1707, 0], ["Hg", "2a", 0, 0.3673, 0.4858], ["Si", "2a", 0, 0.6756, 0.9825], ["S", "2a", 0, 0.3913, 0.8726], ["S", "2a", 0, 0.6852, 0.3037], ["S", "4b", 0.2252, 0.827, 0.8778]], "relaxed_in": "r²SCAN", "starting_structure": "a guess, made by putting other elements into another crystal's structure, and relaxing or resizing it with learned potentials"}, "values": {"stable_charges": null, "transition_levels": null, "formation_energy_with_fermi_level_at_valence_band_top_eV": null, "formation_energy_with_fermi_level_in_mid_gap_eV": null}, "ground_state": {"method": "r²SCAN", "program": "our DFT code", "energy_above_hull_meV_per_atom": 0, "magnetic_order": "none"}, "notes_on_the_results": {"notes": ["The band edges are HSE06's, by our DFT code, 1.7 eV apart. Aligned by the mean electrostatic potential, HSE06's valence-band top lies 0.50 eV below r²SCAN's, and its conduction-band bottom 0.23 eV above r²SCAN's, whose gap is 0.93 eV with the supercell's settings. These values leave out spin–orbit coupling, which hardly changes the ground state's gap. Unless it is said below, a deep level stays put while those edges move, so its depth changes by that edge's shift.", "The defect's levels aren't settled, since at a charge of −1 the whole cell rearranged. Started from the same rearrangement, the perfect supercell gains nothing that matters in PBEsol, so the rearrangement is the defect's own, and reaches too far for this cell.", "The study goes on without counting those runs of the defect, so none of the numbers below is settled. As the Fermi level rises through the gap, the defect's charge goes from +1 to −1. (+1/−1) lies 1.47 eV above the valence-band top and 0.19 eV below the conduction-band bottom. It takes more than one electron at once, but there the charge 0 lies 0.08 eV higher with its electron self-trapped (and its self-interaction taken out), so near that a negative U isn't shown.", "At a charge of +1, it has 4 S at 2.78 to 2.83 Å, where Ag had 4 S at 2.52 to 2.58 Å. At a charge of −1, it has 5 S at 2.82 to 3.01 Å, where Ag had 4 S at 2.52 to 2.58 Å, and lies 0.4 Å off the site, and one S atom has moved 1.2 Å towards the defect's site.", "Formation energy, not settled: 1.12 eV with the Fermi level in mid-gap (0.30 eV at the valence-band top and 1.58 eV at the conduction-band bottom), under the conditions of growth that favour the defect most, with chemical potentials, counted from the elements at 0 K, of −4.77 eV for Sr and −0.04 eV for Ag, in equilibrium with elemental Hg, solid SrAg₂SiS₄ from Alexandria and solid SrHgSiS₄ from our own calculations.", "At a charge of −1 at least one starting structure didn't settle, or rearranged the whole cell, and is left out.", "These further numbers aren't settled. Another state at a charge of −1 isn't counted, since the whole cell rearranged. If it is counted, then by r²SCAN's own states, at +1, 0 and −1, without the trapped one, (+1/−1) lies 0.48 eV below the conduction-band bottom. The distortion that traps the electron costs 0.78 eV, so that its light would peak at 0.77 eV."], "on_the_method": {"known_error": "Twenty donors' levels were 0.15 eV from measured ones on average, but the seven deeper than 0.1 eV were 0.4 off and the worst 1.4; formation energies were 0.5 eV off for Schottky and Frenkel pairs, nearly all in halides, and a like calculation of neutral oxygen vacancies was 0.8 eV off."}}, "run_times": {"this_property": ["Our DFT code, r²SCAN single point (16 atoms, 36 k-points): 14 s on 4 vCPUs (AMD EPYC).", "Our DFT code, HSE06 single point (16 atoms, 54 k-points): 2.8 min on 16 vCPUs (AMD EPYC).", "Our DFT code, r²SCAN single point with band energies (16 atoms, 54 k-points, bands at 4 k-points): 20 s on 4 vCPUs (AMD EPYC).", "Our DFT code, r²SCAN DFPT Γ-point phonons, permittivity and Born charges with their ground state (16 atoms, 72 k-points, 294-point k-mesh for the density and further k-points of its own for the field's response): 4.0 min on 16 vCPUs (AMD EPYC).", "Our DFT code, r²SCAN DFPT Γ-point phonons with their ground state (16 atoms, 250 k-points): 3.8 min on 16 vCPUs (AMD EPYC).", "pydefect, finite-size charge corrections, 19 runs: 2 to 4 s each on 4 vCPUs (AMD EPYC), summing to 45 s.", "Its runs, timed or not, include those on the perfect crystal, and any on an element, but not those behind its hull of competing phases."]}}